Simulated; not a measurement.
{"formula": "CaLa4Se5", "space_group": "I4/m", "property": "band gap", "method": {"name": "HSE06, without phonons or spin–orbit coupling", "program": "dft", "known_error": "In our tests HSE06 closed several narrow gaps, of up to 0.3 eV, and an optical one of 0.75 eV. A zero can also be false where the real crystal has a lower symmetry."}, "notes": ["The calculation keeps the crystal's symmetry, so it could miss a gap that needs orbitals or charges to order, or atoms to pair."], "values": {"band_gap_eV": 0.0}, "structure": {"cell": {"a": 9.561, "c": 6.049}, "sites": [["Ca", "2a", 0, 0, 0], ["La", "8h", 0.1982, 0.4019, 0], ["Se", "2b", 0, 0, 0.5], ["Se", "8h", 0.0981, 0.7087, 0]], "relaxed_in": "r²SCAN+rVV10", "starting_structure": "a calculated one from the Alexandria database"}, "ground_state": {"method": "r²SCAN+rVV10", "program": "dft", "energy_above_hull_meV_per_atom": 26, "band_gap_eV": 0.0, "magnetic_order": "none"}, "run_times": {"this_property": ["HSE06 single point with band energies (10 atoms, 81 k-points, bands at 6 k-points): 36 s on 16 vCPUs (AMD EPYC)."]}}